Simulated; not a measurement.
{"subject": "Segregation of N to the coincidence interface of Ir(111) with Ti(0001)", "series": ["Guests at the coincidence interface of Ir(111) with Ti(0001), in which the guest changes", "N at the interfaces of Ir (fcc), in which the other material or the faces that meet changes"], "method": "Plane-wave PAW r²SCAN, at a cutoff of 570 eV, with no spin–orbit coupling, zero-point energy or entropy. The periodic cell has 148 sites and one guest for every 1.02 nm² of the interface, 10.9 Å from its images. Its size is fixed, and its second interface, whose atoms are held, is 13.3 Å away across the Ir. The learned potential PET-MAD proposed forms at the interface from 72 starts. r²SCAN relaxed 4 of those forms, mostly the likeliest to be lowest. The perfect crystal, in a cell of 108 sites, was searched likewise. The starts had the guest both on sites and in holes, and an atom that it replaces goes to the perfect crystal. A guest beside a vacancy wasn't tried, and a large one may lie lower there. Nor was it tried on the sites of the Ti or inside that, where it may lie lower. Relaxations ran to 0.015 eV/Å, looser than the program's default, on 4 k-points with a Gaussian smearing of 0.25 eV. Each energy is a single point on 25 k-points, at a smearing of 0.15 eV, with a search for lower electronic states, extrapolated to no smearing. In those the program solves a few k-points and interpolates to the rest, which isn't its default, and the search's trials take a coarser mesh. The other cells' meshes are about as dense. The other methods are such single points on r²SCAN's lowest structures, scaled to their own volume of Ir: PBEsol (480 eV, lengths × 0.9959) and RPBE (480 eV, lengths × 1.011). Neighbours are an element's atoms up to 1.25 times as far as its nearest. A Bader charge is left out where the program warned that the basins are ill-defined. A segregation energy is a form's energy less that of the guest's lowest form in the perfect crystal, so a negative one means that the interface binds it. Whether the guest would dissolve or precipitate isn't tested.", "known_errors": "In our tests on 6 cases at interfaces, twice the area moved the lowest segregation energy by 0.04 eV on average (8% of the mean size, and at most 0.11 eV), and the change in the work of separation by 0.07 eV on average (8% of the mean size, and at most 0.18 eV). Harder searches on other potentials found a form over 0.05 eV lower, in the bulk or at the interface, in none of 20 random cases, and on the faces in 4 of 20. None of those tests had a compound wire or SiO2. ", "lab_check": "Too few measurements could be compared to pass or fail our segregation energies at interfaces. Against the only one, a loosely measured enthalpy at Al's interface with Al₂O₃, r²SCAN bound the guest too weakly, by 57% of the measured size.", "clean_interface": {"method": "r²SCAN", "surface_cells_of_wire_and_partner": [16, 13], "angle_between_their_shortest_lattice_vectors_deg": 13.9, "wire_strain_percent": 0, "partner_principal_strains_percent": [2.7, 2.7], "wire_thickness_A": 13.3, "partner_thickness_A": 9.0, "wire_atoms_in_a_full_layer": 16, "wire_atoms_added_at_the_interface": 0, "wires_outer_layers": [{"atoms": 16, "spacing_from_the_partners_first_layer_A": 2.14}], "pairs_across_the_interface": {"Ir-Ti": {"shortest_A": 2.37, "within_3.61_A": {"pairs_per_nm2": 46.9, "mean_A": 2.82}}}, "work_of_separation_J_m2": 5.67, "work_of_parting_one_layer_within_the_wire_J_m2": 3.47, "found_by": "learned potentials' searches over translations and the number of the wire's atoms, with the lowest forms relaxed in r²SCAN. The orientation and termination were chosen, and the interface was kept sharp."}, "doubts": ["Some of these results are doubtful; see the notes after them."], "in_the_perfect_crystal": [{"form": "interstitial", "r²SCAN": {"nearest_site_of_the_clean_cell_A": 1.66, "guest_to_neighbours_A": {"Ir": [1.9, 1.9, 1.9, 1.9]}, "guest_Voronoi_volume_A3": 10.3, "largest_move_of_the_host_A": 0.24, "guest_Bader_charge_e": -0.93}}, {"form": "in place of Ir", "r²SCAN": {"site_without_the_guest": {"neighbours": "12 Ir at a mean 2.72 Å", "Voronoi_volume_A3": 14.2}, "guest_off_that_site_A": 1.07, "guest_to_neighbours_A": {"Ir": [1.96, 1.96, 1.96]}, "guest_Voronoi_volume_A3": 13.2, "largest_move_of_the_host_A": 0.06, "guest_Bader_charge_e": -0.76, "above_the_lowest_eV": 0.93}}], "at_the_interface": [{"form": "interstitial, 1.6 Å from the plane, towards the Ti", "such_places_per_nm2": 0.98, "r²SCAN": {"nearest_site_of_the_clean_cell_A": 1.68, "guest_to_neighbours_A": {"Ti": [1.86, 1.92, 1.93, 1.93]}, "guest_Voronoi_volume_A3": 10.9, "largest_move_of_the_host_A": 0.18, "segregation_energy_eV": -5.04}}, {"form": "interstitial, 1.6 Å from the plane, towards the Ti", "such_places_per_nm2": 2.93, "r²SCAN": {"nearest_site_of_the_clean_cell_A": 1.7, "guest_to_neighbours_A": {"Ti": [1.87, 1.89, 1.93, 1.94]}, "guest_Voronoi_volume_A3": 10.9, "largest_move_of_the_host_A": 0.28, "segregation_energy_eV": -4.78}}, {"form": "interstitial, 1.6 Å from the plane, towards the Ti", "such_places_per_nm2": 2.93, "r²SCAN": {"nearest_site_of_the_clean_cell_A": 1.41, "guest_to_neighbours_A": {"Ti": [1.88, 1.89, 1.9, 2.0]}, "guest_Voronoi_volume_A3": 11.0, "largest_move_of_the_host_A": 0.6, "segregation_energy_eV": -4.62}}], "lowest_form": {"segregation_energy_eV": {"r²SCAN": -5.04, "PBEsol": -4.98, "RPBE": -4.71}, "agreement": "The methods agree on the sign. In r²SCAN, PBEsol and RPBE the interface binds the guest. They span 0.33 eV, or 7% of the largest."}, "cohesion": {"method": "The cell is parted between its two materials by 13 Å of vacuum, with a dipole correction, and relaxed. The change in the work of separation is the guest's energy on the faces less that in its lowest form at the interface (Rice and Wang's measure), so a positive one strengthens it and a negative one embrittles it. This is ideal brittle parting, with no plasticity, and it matters only as far as the guest gathers there. r²SCAN relaxed 3 of the potential's forms on the faces. The two materials stay joined at the cell's second interface.", "lab_check": "This sort missed its lab check, of the sign of a guest's effect on adhesion. With the guest in the lowest form that counted on either face, r²SCAN (in some cases r²SCAN+rVV10) had the right sign in 12 of 13 cases where it lowers a measured adhesion, and in 6 of 11 where it raises one (3 of 11 before we found values on oxides' faces unsound, and stopped counting them). With the guest kept on the wire's face those were 9 of 13 and 9 of 11. Most of the measurements are loose, and a bare face can be far more reactive than a real one.", "doubts": ["Some of these results are doubtful; see the notes after them."], "with_the_guest_on_the_face_of_the_wire": {"form": "added, 1.1 Å beyond the outermost plane of the face of Ir", "r²SCAN": {"guest_to_neighbours_A": {"Ir": [1.94, 1.94, 1.94]}, "largest_move_of_the_host_A": 0.11, "guest_Bader_charge_e": -0.8, "change_in_work_function_eV": 0.03, "segregation_energy_eV": -3.08}, "change_in_work_of_separation_eV_per_guest": {"r²SCAN": 1.96, "PBEsol": 1.73, "RPBE": 1.63}, "at_this_coverage": {"r²SCAN": {"J_m2": 0.31, "percent_of_the_clean_work": 5.4}}, "agreement": "The methods agree on the sign. In r²SCAN, PBEsol and RPBE it raises the work of this parting, which isn't the easiest. They span 0.33 eV, or 17% of the largest."}, "with_the_guest_on_the_face_of_the_other_material": {"form": "added, 0.3 Å beyond the outermost plane of the face of Ti", "r²SCAN": {"guest_to_neighbours_A": {"Ti": [1.89, 1.89, 1.89, 2.36]}, "largest_move_of_the_host_A": 0.18, "change_in_work_function_eV": -0.05, "segregation_energy_eV": -6.03}, "change_in_work_of_separation_eV_per_guest": {"r²SCAN": -0.99, "PBEsol": -1.13, "RPBE": -1.05}, "at_this_coverage": {"r²SCAN": {"J_m2": -0.15, "percent_of_the_clean_work": -2.7}}, "agreement": "The methods agree on the sign. In r²SCAN, PBEsol and RPBE it lowers the work of separation of the interface. They span 0.14 eV, or 12% of the largest."}, "notes_on_the_results": {"doubts": ["In r²SCAN, PBEsol and RPBE, on the faces, the cell without the guest is magnetic, and the guest can change its moments.", "The clean Ir parts more easily within itself, so this isn't where the joint would break, and its own atoms may also gain by staying on the other face."]}}, "structure": {"about": "The lowest form at the interface, relaxed in r²SCAN, in Å, from the guest outwards. The interface is normal to z.", "cell": [[10.875, 0.0, 0.0], [-5.437, 9.418, 0.0], [-5.437, 3.139, 22.324]], "atoms": "N 0.00 0.00 0.00; Ti 0.01 0.00 1.86; Ti -0.67 1.72 -0.55; Ti -1.15 -1.44 -0.55; Ti 1.83 -0.28 -0.55; Ir -1.37 -0.73 -2.84; Ir 1.32 -0.83 -2.84; Ir 0.06 1.56 -2.84; Ti -2.94 -0.76 1.76; Ti 0.82 2.93 1.76; Ti 2.14 -2.17 1.76; Ti 0.97 -3.41 -0.52; Ti -3.44 0.86 -0.53; Ti -0.86 -2.99 1.78; Ti -2.16 2.25 1.78; Ti 2.47 2.54 -0.52; Ti 3.03 0.75 1.78; Ir -0.07 -3.14 -2.68; Ir -2.68 1.63 -2.68; Ir 2.75 1.51 -2.68; Ti -1.28 -1.28 4.03; Ti -0.47 1.76 4.03; Ti 1.76 -0.47 4.03; Ti -4.14 -2.04 -0.54; Ti 0.31 4.61 -0.54; Ti 3.85 -2.57 -0.54; Ti -2.11 -4.22 -0.55; Ti 4.71 0.28 -0.55; Ti -2.59 3.94 -0.55; Ir -2.73 -3.05 -2.66; Ir 4.01 -0.84 -2.66; Ir -1.27 3.90 -2.66; Ir -4.11 -0.71 -2.65; Ir 2.67 -3.20 -2.65; Ir 1.44 3.92 -2.65; Ir 0.00 0.00 -5.02; Ti 0.84 -3.30 4.03; Ti 2.44 2.38 4.03; Ti -3.28 0.92 4.03; Ti -5.00 1.46 1.79; Ti 5.06 -1.43 1.72; Ir -1.39 -2.34 -4.99; Ir 2.72 -0.04 -4.99; Ir -1.33 2.38 -4.99; Ir -2.75 0.03 -4.99; Ir 1.35 -2.40 -4.99; Ir 1.41 2.36 -4.99; Ti -4.15 -1.96 4.06; Ti 3.77 -2.61 4.06; Ti 0.38 4.57 4.06; Ti -2.56 3.90 4.06; Ti 4.16 -4.32 1.72; Ir -5.43 1.60 -2.66; Ir -4.11 3.92 -2.65; Ti 0.00 0.00 6.27; Ti -5.43 3.14 -0.48; Ti -4.20 4.36 1.79; Ir 5.44 -3.14 -2.63; Ir -0.02 -4.71 -4.95; Ir -4.07 2.37 -4.95; Ir 4.09 2.34 -4.95; Ir 4.08 -2.37 -4.95; Ti 2.10 -2.06 6.33; Ti -2.83 -0.79 6.33; Ti 0.73 2.85 6.33; Ti -1.00 -2.97 6.32; Ti 3.07 0.62 6.32; Ti -2.07 2.36 6.32; Ir 5.43 -0.01 -4.95; Ir -0.01 -1.58 -7.19; Ir -1.36 0.80 -7.19; Ir 1.37 0.79 -7.19; Ir 2.74 -4.71 -4.95; Ti -6.22 0.27 4.06; Ti -5.44 3.14 4.09; Ir 2.72 -1.59 -7.18; Ir -2.73 -1.56 -7.18; Ir 0.02 3.15 -7.17; Ti -4.78 1.41 6.31; Ti -7.11 3.60 1.79; Ti 7.11 -3.66 1.72; Ir -6.77 3.90 -2.65; Ti -3.85 -3.73 6.31; Ti 5.15 -1.47 6.31; Ti -1.30 5.20 6.31; Ir -1.36 -3.92 -7.18; Ir -2.72 3.14 -7.18; Ir 4.08 0.78 -7.18; Ir 1.36 -3.94 -7.18; Ir -4.09 0.80 -7.18; Ir 2.73 3.15 -7.18; Ir -1.33 -0.78 8.43; Ir 1.34 -0.76 8.43; Ir -0.01 1.54 8.43; Ir 6.78 -2.35 -4.95; Ir 5.46 -4.70 -4.95; Ti -4.27 4.58 6.31; Ir 0.09 -3.13 8.46; Ir -2.75 1.49 8.46; Ir 2.67 1.64 8.46; Ir 5.43 -1.57 -7.17; Ir 4.08 -3.93 -7.17; Ir -2.68 -3.06 8.43; Ir 4.00 -0.79 8.43; Ir -1.31 3.86 8.43; Ir 2.73 -3.23 8.43; Ir -4.17 -0.75 8.43; Ir 1.43 3.99 8.43; Ir 1.36 -0.79 -9.38; Ir 0.01 1.58 -9.38; Ir -1.37 -0.78 -9.38; Ir -5.44 3.14 -7.18; Ir -0.02 -3.15 -9.39; Ir -2.72 1.59 -9.39; Ir 2.74 1.56 -9.39; Ti -7.53 5.25 4.06; Ir -4.06 3.83 8.55; Ti -7.27 3.43 6.31; Ir 2.72 -3.14 -9.38; Ir 4.09 -0.79 -9.38; Ir -5.53 1.60 8.55; Ir 5.44 -3.14 8.40; Ir 6.80 -3.92 -7.17; Ir 8.15 -4.69 -4.95; Ir 0.02 -1.57 10.72; Ir 1.35 0.81 10.72; Ir -1.37 0.77 10.72; Ir 1.35 -5.48 -9.39; Ir 5.45 1.57 -9.39; Ir -2.74 -1.56 10.72; Ir 2.72 -1.59 10.72; Ir 0.01 3.15 10.72; Ir 5.44 -3.14 -9.38; Ir -2.69 3.11 10.75; Ir -4.12 0.77 10.74; Ir -6.73 3.99 8.55; Ir 4.08 -5.48 -9.38; Ir 6.80 -0.78 -9.38; Ir -1.34 5.49 10.72; Ir -5.46 -1.58 10.72; Ir -5.44 3.14 10.78; Ir -4.04 5.47 10.74; Ir -6.84 0.78 10.74; Ir 8.14 -3.14 -9.38; Ir 6.80 -5.50 -9.38; Ir -8.15 3.18 10.74; Ir -6.78 5.54 10.75; Ir 9.51 -5.50 -9.39; Ir -9.51 5.52 10.72"}, "notes_on_the_results": {"doubts": ["Some forms at the interface were set aside, since their host stayed below the clean cell's energy without the guest. So that cell isn't its own lowest form.", "In its lowest form at the interface the guest has slipped into or just under the first layer of the Ti, and deeper places there may be lower still."]}, "run_times": ["relaxations with the learned potential PET-MAD, which propose the guest's sites, 3 runs (108 to 148 atoms): 73 to 571 s each on 16 vCPUs (AMD EPYC, Intel Xeon).", "r²SCAN relaxation, 3 runs (108 to 109 atoms): 135 to 290 s each on 8 vCPUs (AMD EPYC).", "r²SCAN single point, with a search for lower electronic states, in the DFT code (108 atoms): 302 s on 16 vCPUs (AMD EPYC).", "r²SCAN single point, with a search for lower electronic states, in the DFT code, 9 runs (109 to 149 atoms): 39 to 137 s each on one H200.", "r²SCAN single point, with a search for lower electronic states, in the DFT code (108 atoms): 45 s on one H100.", "PBEsol stresses of the perfect crystal, for its lattice, in the DFT code (1 atoms): 5 s on 16 vCPUs (AMD EPYC).", "PBEsol single point, with a search for lower electronic states, in the DFT code (109 atoms): 26 s on one H100.", "PBEsol single point, with a search for lower electronic states, in the DFT code, 6 runs (108 to 149 atoms): 21 to 65 s each on one H200.", "RPBE stresses of the perfect crystal, for its lattice, in the DFT code (1 atoms): 5 s on 16 vCPUs (AMD EPYC).", "RPBE single point, with a search for lower electronic states, in the DFT code, 7 runs (108 to 149 atoms): 22 to 72 s each on one H200.", "r²SCAN relaxation, 6 runs (148 to 149 atoms): 15 to 48 s each on one H200.", "r²SCAN relaxation, 7 runs (148 to 149 atoms): 241 to 1,451 s each on 16 vCPUs (AMD EPYC, Intel Xeon)."]}